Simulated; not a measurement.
{"series": "Al(C2H5)2(dmap)* (dmap is 1-dimethylamino-2-propoxide, C5H12NO), on the clean faces of conductors", "what_changes": "the face", "about": "These values are gathered from the members' own records, and the series may have further members that aren't given here. A pair of members is compared in the methods that have both. The methods disagree on it if two put it in opposite orders, each by more than any stated margin, and it's otherwise too close to tell if one is within that margin. Signs are counted likewise. A percentage is null where the mean size is within the margin. Agreement between methods doesn't show that they're right.", "quantities": [{"quantity": "the energy of Al(C2H5)2(dmap)(g) → Al(C2H5)2(dmap)*, in eV", "methods_and_checks": ["Plane-wave PAW DFT. rev-vdW-DF2 made the structures and vibrations, from starts that learned potentials proposed, and r²SCAN+rVV10, optB88-vdW and RPBE are single points on those structures. optB88-vdW is close kin to rev-vdW-DF2, so their agreement shows little, and RPBE has no dispersion, so it binds large fragments too weakly. A star marks what is adsorbed. Each fragment is alone in its cell on a clean face, where a film that grows is crowded and rough. Energies are electronic, with no zero-point energy unless they say so. Against 9 binding energies of H, O and small molecules on Ru, Rh and Ir, derived from measurements, the mean absolute error was 0.33 eV (29% of the mean size) in rev-vdW-DF2, 0.49 (43%) in r²SCAN+rVV10, 0.33 (29%) in optB88-vdW and 0.29 (25%) in RPBE. In rev-vdW-DF2, all of them were too strong. RPBE's error is mostly that of NH₃ and two alkanes, which it binds too weakly or not at all. In rev-vdW-DF2, 7 differences between them of over 0.2 eV (0.61 on average) were 25% off, and 100% had the right sign. So rev-vdW-DF2 missed our pass mark (0.2 eV and 25%, with differences under 50% off and 85% right in sign). Trends between faces are barely tested. No measured case had a halogen, a precursor or a large ligand, or was on Mo or a compound. In all 26 whole reactions that were checked against tabulated enthalpies (of metal halides, carbonyls and RuO₄), all four methods put the way from the gaseous precursor to the film too far uphill, by a mean 1.6 to 1.9 eV a molecule (47% to 57% of the mean size). Their spread doesn't show this error, and how it's shared among the steps is unknown."], "members": [{"member": "NiAl(100)", "rev-vdW-DF2": -2.31, "r²SCAN+rVV10": -2.51, "optB88-vdW": -2.42, "RPBE": -0.42}, {"member": "NiAl(110)", "rev-vdW-DF2": -1.71, "r²SCAN+rVV10": -1.85, "optB88-vdW": -1.85, "RPBE": 0.26}, {"member": "Ni₂Al₃(10-11)", "rev-vdW-DF2": -1.96, "r²SCAN+rVV10": -2.06, "optB88-vdW": -2.06, "RPBE": -0.29}, {"member": "η₂-CuAl(001)", "rev-vdW-DF2": -2.11, "r²SCAN+rVV10": -2.37, "optB88-vdW": -2.23, "RPBE": -0.29}, {"member": "θ-CuAl₂(001)", "rev-vdW-DF2": -1.8, "r²SCAN+rVV10": -1.93, "optB88-vdW": -1.93, "RPBE": -0.14}, {"member": "θ-CuAl₂(101)", "rev-vdW-DF2": -1.6, "r²SCAN+rVV10": -1.78, "optB88-vdW": -1.73, "RPBE": 0.05}], "agreement": {"margin": 0.05, "all methods but RPBE": {"on_each_member's_sign": {"agree": 6, "disagree": 0}, "on_each_pair's_order": {"agree": 15, "disagree": 0}}, "all methods": {"on_each_member's_sign": {"agree": 4, "disagree": 1, "too_close_to_tell": 1}, "on_each_pair's_order": {"agree": 13, "disagree": 1, "too_close_to_tell": 1}}, "r²SCAN+rVV10 against rev-vdW-DF2": {"on_each_member's_sign": {"agree": 6, "disagree": 0}, "on_each_pair's_order": {"agree": 15, "disagree": 0}, "mean_difference": -0.168, "mean_absolute_difference_as_percent_of_the_mean_size": 8.8, "mean_absolute_difference_in_changes_between_members_as_percent_of_their_mean_size": 21.4}, "optB88-vdW against rev-vdW-DF2": {"on_each_member's_sign": {"agree": 6, "disagree": 0}, "on_each_pair's_order": {"agree": 15, "disagree": 0}, "mean_difference": -0.122, "mean_absolute_difference_as_percent_of_the_mean_size": 6.4, "mean_absolute_difference_in_changes_between_members_as_percent_of_their_mean_size": 5.5}, "RPBE against rev-vdW-DF2": {"on_each_member's_sign": {"agree": 4, "disagree": 1, "too_close_to_tell": 1}, "on_each_pair's_order": {"agree": 13, "disagree": 1, "too_close_to_tell": 1}, "mean_difference": 1.78, "mean_absolute_difference_as_percent_of_the_mean_size": 92.8, "mean_absolute_difference_in_changes_between_members_as_percent_of_their_mean_size": 49.7}}}]}